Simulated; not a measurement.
{"formula": "La3Y2NpN6", "space_group": "C2/m", "property": "Bader charges", "method": {"name": "r²SCAN, with Bader's analysis of the density", "program": "our DFT code", "known_error": "In our tests on over 100 crystals, our DFT code's and VASP's mean charges of an element differed by 0.01 e in the median, and by about 0.3 e at most, in perchlorates, where our DFT code's match a calculation with all the electrons."}, "notes": ["A Bader charge is not an oxidation state: in a salt it's usually smaller, and in an alloy it also counts how the atoms share the space.", "Our own script averages the atoms' charges, and gives any maximum of the density on a bond between two like atoms of a non-metal or metalloid to those atoms.", "Electrons between the atoms, as in an electride, count as an atom's unless the density has a maximum there.", "The values leave out spin–orbit coupling.", "The remaining notes are on the crystal's structure and ground state.", "A partly filled 5f shell has several states in r²SCAN, and a calculation can end in one that is up to 0.1 eV per atom above the lowest, with another gap and another ranking of the magnetic orders. In our tests, r²SCAN's volumes for metals with moments on uranium, plutonium or americium ran from 6% too small to 15% too large.", "The ground state's moments on neptunium are the spins alone, without the orbital moments that spin–orbit coupling brings. The real moments on neptunium, and their order, may be quite different, and in many such metals they vanish.", "DFT can miss strong correlation in the 5f bands of neptunium, so the real states at the Fermi level may be quite different.", "r²SCAN can give a metal moments that are too large, or that the real one lacks, and can choose the wrong order."], "values": {"mean_charges_e": {"La": 1.69, "Y": 1.95, "Np": 2.06, "N": -1.84}, "mean_basin_volumes_Å3": {"La": 19.6, "Y": 13.7, "Np": 17.4, "N": 15.7}}, "structure": {"cell": {"a": 6.204, "b": 10.741, "c": 6.287, "beta": 109.19}, "sites": [["La", "2a", 0, 0, 0], ["La", "4g", 0, 0.3317, 0], ["Y", "4h", 0, 0.1664, 0.5], ["Np", "2d", 0, 0.5, 0.5], ["N", "4i", 0.2513, 0, 0.7284], ["N", "8j", 0.2371, 0.3381, 0.7256]], "relaxed_in": "r²SCAN", "starting_structure": "a calculated one from the Alexandria database"}, "ground_state": {"method": "r²SCAN", "program": "our DFT code", "energy_above_hull_meV_per_atom": 14, "magnetic_order": "antiferromagnetic"}, "run_times": {"this_property": ["Our DFT code, r²SCAN single point with Bader charges (24 atoms, 256 k-points, spin-polarised): 62 s on 16 vCPUs (AMD EPYC)."]}}